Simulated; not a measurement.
{"formula": "Gd3YFe4O12", "space_group": "Pm", "property": "band gap", "method": {"name": "HSE06, without phonons or spin–orbit coupling", "program": "dft", "known_error": "In our tests on 44 magnetic insulators of 3d metals, HSE06 missed the measured gap, mostly an edge of absorption, by 0.7 eV on average, and was usually too wide."}, "notes": ["Excitations within a partly filled d shell can absorb light far below this gap.", "HSE06 with spin–orbit coupling isn't set up here for magnets.", "Coordinates of k are in the reciprocal axes of the conventional cell.", "The remaining notes are on the crystal's structure and ground state.", "r²SCAN+U can choose the wrong magnetic order, or give one to a crystal that really has none."], "caution": "The crystal's structure or ground state is in some doubt; see the notes after the results.", "values": {"band_gap_eV": 3.64, "gap_type": "direct", "valence_top_at": "zone-boundary point k = (0.5, 0.5, 0)", "conduction_bottom_at": "zone-boundary point k = (0.5, 0.5, 0)", "least_direct_gap_eV": 3.64, "band_gap_with_spin_orbit_eV": null, "sizes_of_the_largest_moments_within_atomic_spheres_μB": {"Gd": 6.87, "Fe": 3.99}}, "structure": {"cell": {"a": 5.332, "b": 7.671, "c": 5.615, "beta": 90.03}, "sites": [["Gd", "1a", 0, 0, 0], ["Gd", "1a", 0.4654, 0, 0.4983], ["Gd", "1b", 0.4998, 0.5, 0.6281], ["Y", "1b", 0.9647, 0.5, 0.1306], ["Fe", "2c", 0.4826, 0.2511, 0.0634], ["Fe", "2c", 0.9833, 0.2508, 0.5641], ["O", "1a", 0.5866, 0, 0.0972], ["O", "1a", 0.8786, 0, 0.599], ["O", "1b", 0.0876, 0.5, 0.5234], ["O", "1b", 0.3709, 0.5, 0.0278], ["O", "2c", 0.1794, 0.1962, 0.2621], ["O", "2c", 0.2883, 0.1965, 0.7608], ["O", "2c", 0.6809, 0.3057, 0.3633], ["O", "2c", 0.7891, 0.3072, 0.8676]], "relaxed_in": "r²SCAN+U (U = 2.5 eV on Fe)", "starting_structure": "a calculated one from the Materials Project"}, "ground_state": {"method": "r²SCAN+U", "program": "dft", "energy_above_hull_meV_per_atom": 1, "band_gap_eV": 2.68, "magnetic_order": "ferrimagnetic", "kind_of_order_is_decided_in_this_method": false}, "notes_on_the_results": {"notes": ["Both edges belong to the majority spin.", "The remaining notes are on the crystal's structure and ground state.", "The magnetic order is undecided, since the lowest states are too close to rank with confidence."]}, "run_times": {"this_property": ["HSE06 single point (20 atoms, 32 k-points, spin-polarised): 52 s on 16 vCPUs (Intel Xeon)."]}}